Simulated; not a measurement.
{"formula": "ZrVRh6", "space_group": "P4/mmm", "property": "optical response and colour of a metal", "method": {"name": "r²SCAN", "program": "dft", "known_error": "In our tests on 21 metals, its reflectance near 633 nm missed the measured one by 4 percentage points in the median, but by 19 to 28 in copper, TiN and AuAl₂, and in an earlier test by 38 in VN."}, "notes": ["The spectrum is that of independent particles, without local fields or spin–orbit coupling. The free electrons' damping isn't calculated, but taken as 0.1 eV. The transitions between bands are smeared by 0.1 eV, and their lifetimes, which would smooth peaks and dips, are left out.", "A reflectance is a flat surface's at normal incidence, and the colour is that of its mirror reflection in daylight. They and ε are means over polarisations. The film is free-standing and has that mean ε, and the sunlight is AM1.5G. The sphere is far smaller than the wavelength, and a value for a range is a mean over photon energy. The dip is the lowest clear local minimum from 390 to 750 nm, and its place is only rough.", "The lowest plasmon is taken as the first energy at which ε₁ rises through zero with an ε₂ under 2, or under 5 if that zero is sharp. The strongest peak of energy loss can lie far higher. Over 8 eV ε₁ often grazes zero, so the plasmon can be many eV wide, and another zero could have counted. Its energy hasn't been tested against measurement."], "structure": {"cell": {"a": 3.852, "c": 7.715}, "sites": [["Zr", "1a", 0, 0, 0], ["V", "1b", 0, 0, 0.5], ["Rh", "1c", 0.5, 0.5, 0], ["Rh", "1d", 0.5, 0.5, 0.5], ["Rh", "4i", 0, 0.5, 0.2651]], "relaxed_in": "r²SCAN", "starting_structure": "a calculated one from the Alexandria database"}, "values": {"unscreened_plasma_energy_of_free_electrons_eV": 5.56, "least_unscreened_plasma_energy_over_polarisations_eV": 5.2, "polarisation_of_plasmon_and_onset": "none, as they are those of the mean ε", "lowest_plasmon_eV": 9.74, "interband_onset_eV": null, "reflectance_percent": {"450 nm": 63, "550 nm": 68, "633 nm": 72, "650 nm": 72}, "permittivity_at_633_nm": {"ε1": -17, "ε2": 44}, "dip_in_reflectance": {"wavelength_nm": 410, "reflectance_percent": 61}, "interband_ε2": {"0.5 eV": 43, "0.75 eV": 49, "1 eV": 59, "1.25 eV": 55, "1.5 eV": 60, "2 eV": 41, "3 eV": 24, "5 eV": 8.6}, "plasmonic_quality_−ε1/ε2_at_633_nm": 0.38, "colour_CIELAB": {"L*": 86, "a*": 1, "b*": 5, "C*": 5}, "sunlight_absorbed_by_an_opaque_piece_percent": 32, "daylight_through_a_10_nm_film_percent": 11, "width_of_hyperbolic_range_eV": 0.0, "absorption_of_a_small_sphere_in_water_um2_per_um3": {"400 to 700 nm": 8.7, "700 to 1350 nm": 2.4}, "mean_interband_ε2_from_800_to_2500_nm": 54}, "ground_state": {"method": "r²SCAN", "program": "dft", "energy_above_hull_meV_per_atom": 3, "magnetic_order": "none"}, "notes_on_the_results": {"notes": ["The free electrons' plasma energy is 5.56 eV (5.7 across c and 5.2 along c). The mean ε₁ first rises through zero at 0.73 eV, but with an ε₂ of 56 that is too damped to count as a plasmon. The lowest zero that is sharp, or has little loss, is the plasmon at 9.74 eV.", "Up to 8 eV, the mean ε₂ of the transitions between bands has a local peak of 60 at 1.5 eV. It is already over 1 at 0.3 eV, the lowest energy that is looked at, so no onset is given. A clear window, in which it stays under 1 just above the plasmon, is looked for only where the plasmon lies under 5 eV.", "The absorption of a small sphere of it in water has no strong, clear peak between 0.5 and 5 eV, but rises to 49 μm² per μm³ by 5 eV. The sphere's plasmon needs ε₁ near −3.5 and a small ε₂.", "From 1.52 eV to 1.63 eV, ε₁ is negative for one polarisation and positive for another. But to count as hyperbolic it has to be larger in size than ε₂ in both, and no such range is 0.05 eV wide. Within that stretch it comes nearest at 1.60 eV, where ε is −1.7 + 58i across c and 1.7 + 58i along c."]}, "run_times": {"this_property": ["r²SCAN single point with independent-particle optics (8 atoms, 512 k-points, 141 bands, k·p interpolation between the k-points): 2.5 min on 4 vCPUs (AMD EPYC)."]}}